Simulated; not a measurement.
{"formula": "Ni2CoTeO6", "space_group": "R3", "property": "Bader charges", "method": {"name": "r²SCAN+U (U = 2.4 eV on Ni and 2.3 eV on Co), with Bader's analysis of the density", "program": "our DFT code", "known_error": "In our tests on over 100 crystals, our DFT code's and VASP's mean charges of an element differed by 0.01 e in the median, and by about 0.3 e at most, in perchlorates, where our DFT code's match a calculation with all the electrons."}, "notes": ["A Bader charge is not an oxidation state: in a salt it's usually smaller, and in an alloy it also counts how the atoms share the space.", "Our own script averages the atoms' charges, and gives any maximum of the density on a bond between two like atoms of a non-metal or metalloid to those atoms.", "The values leave out spin–orbit coupling.", "The remaining notes are on the crystal's structure and ground state.", "In our tests on oxides, the gap in r²SCAN with a U missed measured ones by 0.5 eV on average, and was about as often too wide as too narrow.", "r²SCAN+U can choose the wrong magnetic order, or give one to a crystal that really has none."], "values": {"mean_charges_e": {"Ni": 1.34, "Co": 1.45, "Te": 3.36, "O": -1.25}, "mean_basin_volumes_Å3": {"Ni": 8.9, "Co": 9.3, "Te": 8.7, "O": 11.6}}, "structure": {"cell": {"a": 5.141, "c": 13.855}, "sites": [["Ni", "3a", 0, 0, 0], ["Ni", "3a", 0, 0, 0.4914], ["Co", "3a", 0, 0, 0.2054], ["Te", "3a", 0, 0, 0.6925], ["O", "9b", 0.0029, 0.7087, 0.6014], ["O", "9b", 0.028, 0.3372, 0.7619]], "relaxed_in": "r²SCAN+U (U = 2.4 eV on Ni and 2.3 eV on Co)", "starting_structure": "a calculated one from the Alexandria database"}, "ground_state": {"method": "r²SCAN+U", "program": "our DFT code", "energy_above_hull_meV_per_atom": 0, "magnetic_order": "antiferromagnetic"}, "run_times": {"this_property": ["Our DFT code, r²SCAN+U single point with Bader charges (20 atoms, 196 k-points, spin-polarised): 54 s on 16 vCPUs (AMD EPYC)."]}}